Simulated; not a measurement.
{"formula": "Rb2CePmSe4", "space_group": "P2/m", "property": "Bader charges", "method": {"name": "r²SCAN+rVV10, with Bader's analysis of the density", "program": "our DFT code", "known_error": "In our tests on ten compounds of lanthanides with 4f in the core, our DFT code's charge on the lanthanide was 0.03 to 0.08 e higher than VASP's, and no other element's differed by more."}, "notes": ["A Bader charge is not an oxidation state: in a salt it's usually smaller, and in an alloy it also counts how the atoms share the space.", "Our own script averages the atoms' charges, and gives any maximum of the density on a bond between two like atoms of a non-metal or metalloid to those atoms.", "The remaining notes are on the crystal's structure and ground state.", "Pm is calculated as trivalent, with its 4f electrons held in the core, so their moment and levels are left out. Its PAW file is pslibrary's, regenerated with an added f projector that was set by agreement with VASP.", "r²SCAN leaves the 4f electron of trivalent Ce at the Fermi level, which can make an insulator a metal. A partly filled 4f shell has several states in r²SCAN, and a calculation can end in one that is up to 0.1 eV per atom above the lowest.", "r²SCAN+rVV10 can choose the wrong magnetic order, or give one to a crystal that really has none."], "caution": "The crystal's structure or ground state is in some doubt; see the notes after the results.", "values": {"mean_charges_e": {"Rb": 0.79, "Ce": 1.82, "Pm": 1.89, "Se": -1.32}, "mean_basin_volumes_Å3": {"Rb": 28.7, "Ce": 21.5, "Pm": 19.7, "Se": 40.0}}, "structure": {"cell": {"a": 7.533, "b": 4.348, "c": 8.282, "beta": 107.63}, "sites": [["Rb", "1a", 0, 0, 0], ["Rb", "1e", 0.5, 0.5, 0], ["Ce", "1f", 0, 0.5, 0.5], ["Pm", "1g", 0.5, 0, 0.5], ["Se", "2m", 0.2374, 0, 0.703], ["Se", "2n", 0.2688, 0.5, 0.2977]], "relaxed_in": "r²SCAN+rVV10", "starting_structure": "a calculated one from the Alexandria database"}, "ground_state": {"method": "r²SCAN+rVV10", "program": "our DFT code", "energy_above_hull_meV_per_atom": 0, "magnetic_order_without_the_4f_moments_of_Pm": "antiferromagnetic", "kind_of_order_is_decided_in_this_method": false}, "notes_on_the_results": {"notes": ["The remaining notes are on the crystal's structure and ground state.", "The magnetic order is undecided, since the lowest states are too close to rank with confidence.", "The gap depends on the order: in r²SCAN+rVV10 and on the same k-points, another state, with a net moment of 1.0 μB per formula unit, has a gap that is 0.05 eV narrower.", "Beside the open 4f shell of trivalent Ce, the gap in r²SCAN+rVV10 usually opens at the 4f levels, and one of this size was typically a third of HSE06's in our tests."]}, "run_times": {"this_property": ["Our DFT code, r²SCAN+rVV10 single point with Bader charges (16 atoms, 72 k-points, spin-polarised): 29 s on 16 vCPUs (AMD EPYC)."]}}